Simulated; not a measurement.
{"formula": "CrRhP", "space_group": "Pnma", "property": "Bader charges", "method": {"name": "r²SCAN, with Bader's analysis of the density", "program": "our DFT code", "known_error": "In our tests on over 100 crystals, our DFT code's and VASP's mean charges of an element differed by 0.01 e in the median, and by about 0.3 e at most, in perchlorates, where our DFT code's match a calculation with all the electrons."}, "notes": ["A Bader charge is not an oxidation state: in a salt it's usually smaller, and in an alloy it also counts how the atoms share the space.", "Our own script averages the atoms' charges, and gives any maximum of the density on a bond between two like atoms of a non-metal or metalloid to those atoms.", "Electrons between the atoms, as in an electride, count as an atom's unless the density has a maximum there.", "The remaining notes are on the crystal's structure and ground state.", "r²SCAN can give a metal moments that are too large, or that the real one lacks, and can choose the wrong order.", "r²SCAN's large moments on Cr made several metals' volumes over 5% too large in our tests."], "caution": "The crystal's structure or ground state is in some doubt; see the notes after the results.", "structure": {"cell": {"a": 6.184, "b": 3.674, "c": 7.107}, "sites": [["Cr", "4c", 0.0239, 0.25, 0.1612], ["Rh", "4c", 0.1516, 0.25, 0.5701], ["P", "4c", 0.2687, 0.25, 0.8747]], "relaxed_in": "r²SCAN", "starting_structure": "a calculated one from the Open Quantum Materials Database"}, "values": {"mean_charges_e": {"Cr": 1.0, "Rh": -0.42, "P": -0.58}, "mean_basin_volumes_Å3": {"Cr": 10.6, "Rh": 15.4, "P": 14.4}}, "ground_state": {"method": "r²SCAN", "program": "our DFT code", "energy_above_hull_meV_per_atom": 0, "magnetic_order": "antiferromagnetic"}, "notes_on_the_results": {"notes": ["The remaining notes are on the crystal's structure and ground state.", "In its magnetic order, a distortion shifts atoms by up to 0.03 Å, which is averaged out in the structure that is given.", "The ground state's bands, in r²SCAN, touch or overlap only slightly, and that functional can close a real gap."]}, "run_times": {"this_property": ["Our DFT code, r²SCAN single point with Bader charges (24 atoms, 294 k-points, spin-polarised): 74 s on 16 vCPUs (AMD EPYC)."]}}